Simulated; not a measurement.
{"formula": "Nb2VRh", "space_group": "P4_2/mmc", "property": "plasma frequency and Fermi velocity", "method": {"name": "r²SCAN", "program": "The DFT code and BoltzTraP2 26.3.1", "known_error": "In our tests on 28 metals, its plasma frequencies missed the measured ones by 13% in the median and were mostly too high, most of all in the magnets Fe and FeSn, at 1.7 and 2.6 times the measured."}, "notes": ["BoltzTraP2 interpolated the bands from 150 irreducible k-points. The sums over the Fermi surface are at 300 K, without spin–orbit coupling. The plasma frequency is Drude's, unscreened. All electrons are taken to have one mean free path λ, which isn't calculated. Correlations that make electrons heavier are left out.", "These are the figures of the magnetic order that is given, and can change much with that order."], "caution": "The crystal's structure or ground state is in some doubt; see the notes after the results.", "values": {"plasma_frequency_eV": 3.26, "rms_fermi_velocity_1e5_m_per_s": 2.89, "resistivity_times_mean_free_path_1e-16_ohm_m2": 14.9, "lowest_plasma_frequency_eV": 2.58, "highest_plasma_frequency_eV": 3.55, "resistivity_times_mean_free_path_along_best_axis_1e-16_ohm_m2": 13.0, "resistivity_times_mean_free_path_along_worst_axis_1e-16_ohm_m2": 21.1}, "structure": {"cell": {"a": 5.054, "c": 5.016}, "sites": [["Nb", "4j", 0.2521, 0, 0], ["V", "2f", 0.5, 0.5, 0.25], ["Rh", "2c", 0, 0.5, 0]], "relaxed_in": "r²SCAN", "starting_structure": "a calculated one from the Open Quantum Materials Database"}, "ground_state": {"method": "r²SCAN", "program": "dft", "energy_above_hull_meV_per_atom": 64, "magnetic_order": "antiferromagnetic"}, "notes_on_the_results": {"notes": ["The plasma frequency is 3.55 eV in the ab plane and 2.58 along c, with a root mean square of 3.26. On their own k-mesh, these sums have 0.78 states per eV and atom at the Fermi level.", "The resistivity times λ is 13.0 × 10⁻¹⁶ Ω m² in the ab plane and 21.1 along c, with a harmonic mean of 14.9.", "The remaining notes are on the crystal's structure and ground state.", "Only some starts reach its moments, and DFT often gives such a metal moments that the real one lacks, so this one's may not be real."]}, "run_times": {"this_property": ["r²SCAN single point with band energies, 3 runs (8 atoms, 686 k-points, spin-polarised): from 18 s (bands at 70 k-points) to 63 s (bands at 320 k-points) on 16 vCPUs (Intel Xeon), summing to 1.8 min.", "BoltzTraP2, band interpolation and Boltzmann transport, 2 runs (8 atoms, 14 bands): 8 s (150 irreducible k-points) and 9 s (70 irreducible k-points) on 4 vCPUs (AMD EPYC).", "Together these used 30 vCPU-minutes."]}}